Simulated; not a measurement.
{"formula": "C7H7BrOS", "space_group": "P2_12_12_1", "property": "Bader charges", "method": {"name": "r²SCAN+rVV10, with Bader's analysis of the density", "program": "our DFT code", "known_error": "In our tests on over 100 crystals, our DFT code's and VASP's mean charges of an element differed by 0.01 e in the median, and by about 0.3 e at most, in perchlorates, where our DFT code's match a calculation with all the electrons."}, "notes": ["Sites are numbered by element in the order of the structure's list, and are given only where an element's atoms differ by 0.05 e or more.", "A Bader charge is not an oxidation state: in a salt it's usually smaller, and in an alloy it also counts how the atoms share the space.", "Our own script averages the atoms' charges, and gives any maximum of the density on a bond between two like atoms of a non-metal or metalloid to those atoms.", "The remaining notes are on the crystal's structure and ground state.", "In a crystal of molecules, the gap in r²SCAN+rVV10 was typically 35 to 45% narrower than by G₀W₀ in our tests."], "structure": {"cell": {"a": 8.505, "b": 9.396, "c": 9.982}, "sites": [["C", "4a", 0.0238, 0.1309, 0.4928], ["C", "4a", 0.0403, 0.1437, 0.3552], ["C", "4a", 0.0687, 0.2437, 0.5745], ["C", "4a", 0.1023, 0.2684, 0.3023], ["C", "4a", 0.1275, 0.3693, 0.5214], ["C", "4a", 0.1465, 0.3819, 0.3831], ["C", "4a", 0.1897, 0.0931, 0.7785], ["H", "4a", 0.0235, 0.5337, 0.9644], ["H", "4a", 0.0052, 0.0576, 0.2898], ["H", "4a", 0.161, 0.4558, 0.5874], ["H", "4a", 0.1551, -0.0018, 0.723], ["H", "4a", 0.198, 0.4776, 0.3411], ["H", "4a", 0.192, 0.0708, 0.8857], ["H", "4a", 0.1976, 0.8652, 0.2444], ["O", "4a", 0.1054, 0.3628, 0.8127], ["S", "4a", 0.0425, 0.2281, 0.7519], ["Br", "4a", 0.1222, 0.2834, 0.1129]], "relaxed_in": "r²SCAN+rVV10", "starting_structure": "a measured one from the Crystallography Open Database"}, "values": {"mean_charges_e": {"C": -0.08, "H": 0.09, "O": -1.34, "S": 1.34, "Br": -0.07}, "charges_of_unlike_sites_e": {"C1": -0.02, "C2": 0.01, "C3": -0.22, "C4": -0.14, "C5": -0.01, "C6": 0.0, "C7": -0.2, "H1": 0.12, "H2": 0.08, "H3": 0.1, "H4": 0.09, "H5": 0.12, "H6": 0.07, "H7": 0.08}, "mean_basin_volumes_Å3": {"C": 11.2, "H": 6.2, "O": 18.1, "S": 16.9, "Br": 36.7}}, "ground_state": {"method": "r²SCAN+rVV10", "program": "our DFT code", "energy_above_hull_meV_per_atom": 234, "magnetic_order": "none"}, "notes_on_the_results": {"notes": ["The basins leave out 3% of the cell, where the density is under 0.001 electrons per bohr³.", "The remaining notes are on the crystal's structure and ground state.", "Its volume ends 7% smaller than in the measured structure from which it began. The calculation leaves out thermal and zero-point expansion."]}, "run_times": {"this_property": ["Our DFT code, r²SCAN+rVV10 single point with Bader charges (68 atoms, 54 k-points): 64 s on 16 vCPUs (Intel Xeon)."]}}